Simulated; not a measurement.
{"title": "First ligand exchange, on GaAs(110), with one OH on each top Ga and one H on each top As: Si₂Cl₆ binds at O–H and loses Cl as HCl", "sort": "first ligand exchange", "process": "Steps of this sort occur in a precursor's half-cycle of atomic layer deposition. These molecules and this surface are one of many combinations that were calculated for comparison, and need not be a working process.", "equation": "O–H* + Si₂Cl₆ → O–Si(SiCl₃)Cl₂* + HCl", "notation": "A star marks what is bound to the surface. SiCl₃ is trichlorosilyl.", "surface": "GaAs(110), with one OH on each top Ga and one H on each top As", "molecules": ["Si₂Cl₆, hexachlorodisilane (HCDS)", "HCl, hydrogen chloride"], "series": [{"series": "on several surfaces: Si₂Cl₆ binds at X–H and loses Cl as HCl", "what_changes": "the surface", "here": "GaAs(110), with one OH on each top Ga and one H on each top As"}], "method": {"slab": "The slab was cut from the bulk crystal, with 5 atomic layers and the same ending on its back. That and the lowest 2 atomic layers are held. The best arrangements from annealing with the learned potential PET-MAD-S were at most 0.01 eV lower in DFT. The cell has r²SCAN+rVV10's own lattice constants. For this record DFT relaxed all but the 42 held atoms of the slab's 96 (Ga₃₀As₃₀H₂₄O₁₂), in a periodic cell of 11.98 by 11.30 Å at 90° (1.35 nm²) that is 30 Å high.", "dft": "Plane-wave PAW DFT in our DFT code, with a cutoff of 540 eV (around which the plane waves fade out), a 2×2 mesh of k-points shifted from Γ by 0.5 and 0.5 of a step, Gaussian smearing of 0.01 eV and a dipole correction. Each gas is one molecule in a box, at the same cutoff. Structures were converged on r²SCAN+rVV10's own forces, to 0.03 eV/Å unless a doubt says otherwise, by our optimiser, in which a learned potential only chooses the next point. Each energy is then a single point with a search for lower electronic states, magnetic ones included. The values in HSE06-D3(BJ), rev-vdW-DF2, RPBE and ωB97M-V are such single points on r²SCAN+rVV10's structures, and not those methods' own minima or saddles. RPBE has no dispersion term, so can put a state that dispersion binds, as it does a large adsorbed molecule, far too high.", "search": "Paths were searched with the potential PET-MAD (PET-MAD-S 1.6, learned from r²SCAN without spin), with D3(BJ) added. From 2 choices of reacting atoms it relaxed 224 poses with the bonds half made, tried to climb from 32 of them to saddles, and drove the bonds from 20 other starts, and found 39 paths, repeats included. A second learned potential made 156 further searches for saddles and relaxed 200 poses of the adsorbed gas. 6 of the lowest paths were then tried in DFT. Each saddle has a negative curvature in DFT, and was followed down on both sides. A lower path, or another reaction altogether, may exist. Any barrier between the gas and the path's start wasn't searched for in DFT.", "zero_point_terms": "They are harmonic, from the vibrations of 11 atoms at and around the reacting bonds, with all the others held. Each is for r²SCAN+rVV10's own states, and needn't suit a method whose value is between others.", "warnings": "The optimiser's points go through the program's interface for dynamics, which can warn of a trajectory's energy whenever the search jumps to an unrelated structure. A real change of electronic state at a given structure shows against its single point, and is then listed as a doubt."}, "known_errors": ["This sort of step missed our check against measurements. Against 4 measured apparent activation energies, of silanes with silica's OH and of water with Al–CH₃, with zero-point terms added, r²SCAN+rVV10 was off by 0.27 eV on average (31% of their mean size), and too low in 2. On the same structures the error was 0.26 eV (30%) in HSE06-D3(BJ), 0.28 eV (33%) in rev-vdW-DF2, 0.48 eV (56%) in RPBE. Of 5 differences over 0.3 eV between those cases, r²SCAN+rVV10 had the right sign in 3, and was off by 0.45 eV (55%) on average. One reference was measured in supercritical CO₂, and one is our slope through two measured rates. No barrier of a metal precursor, or on a nitride, was checked. As a rough test of energies, one molecule's ligand exchanges in r²SCAN+rVV10 released this share of a whole cycle's measured heat, which includes the film's condensation: 72% for Al₂O₃.", "In 97 random steps of this kind, searched with one potential, a second search with twice the tries found a path more than 0.1 eV lower, or one with no barrier, in 16, where barriers averaged 0.9 eV. Three slower ones hadn't ended, and neither search can find a mechanism that wasn't among its routes.", "On our structures, mostly of non-metals, VASP's single points repeated 133 of r²SCAN+rVV10's barriers to 0.008 eV on average (1% of their mean size), and 159 reaction energies to 0.012 eV (1%). A finer k-mesh moved such values by under 0.01 eV on average (under 1%), and by 0.17 eV at most.", "Energies are electronic ones, extrapolated to no smearing, with no zero-point, thermal or entropy terms and no spin–orbit coupling. They hold for this slab and coverage, and the slab's size wasn't varied for this case."], "doubts": ["Some of these results are doubtful; see the notes after them."], "reacting_bonds": {"site_and_mechanism": "at an OH bonded to one Ga, with that group's own hydrogen", "bonds_to_form": ["H62–Cl103", "Si97–O61"], "bonds_to_break": ["O61–H62", "Si97–Cl103"]}, "outcome": "Three saddles were found on the path. The path's largest rise is from the path's end to the products apart.", "values": [{"quantity": "barrier", "definition": "The energy of saddle 3 less that of intermediate 2. It's the path's largest rise from a minimum to a later saddle. In RPBE, another of the path's saddles or minima gives a larger value, which is the one given.", "eV": {"r²SCAN+rVV10": 0.11, "HSE06-D3(BJ)": 0.18, "rev-vdW-DF2": 0.1, "RPBE": 0.07, "ωB97M-V": 0.24}, "agreement": "The slab's 4 methods with dispersion span 0.14 eV, or 127% of r²SCAN+rVV10's value.", "zero_point_term_to_add_eV": {"r²SCAN+rVV10": -0.14}}, {"quantity": "saddle's energy from the gas", "definition": "The energy of saddle 1 less that of the reactants apart. It's negative where the saddle lies below the gas's level.", "eV": {"r²SCAN+rVV10": -0.45, "HSE06-D3(BJ)": -0.58, "rev-vdW-DF2": -0.38, "RPBE": 0.83, "ωB97M-V": -0.55}, "agreement": "The slab's 4 methods with dispersion agree on the sign, and span 0.20 eV, or 44% of r²SCAN+rVV10's value. RPBE, without dispersion, has the opposite sign to r²SCAN+rVV10.", "zero_point_term_to_add_eV": {"r²SCAN+rVV10": 0.04}}, {"quantity": "reverse barrier", "definition": "The energy of saddle 1 less that of the path's end. It's the largest such rise on the way back from the path's end.", "eV": {"r²SCAN+rVV10": 0.65, "HSE06-D3(BJ)": 0.69, "rev-vdW-DF2": 0.62, "RPBE": 0.78, "ωB97M-V": 0.63}, "agreement": "The slab's 4 methods with dispersion span 0.07 eV, or 11% of r²SCAN+rVV10's value.", "zero_point_term_to_add_eV": {"r²SCAN+rVV10": 0.1}}, {"quantity": "largest rise", "definition": "Each method's own largest rise from one state to a later one, between the reactants and the products, among the states that it calculated. In r²SCAN+rVV10 it's from the path's end to the products apart.", "eV": {"r²SCAN+rVV10": 0.22, "HSE06-D3(BJ)": 0.23, "rev-vdW-DF2": 0.21, "RPBE": 0.83, "ωB97M-V": 0.24}, "agreement": "The slab's 4 methods with dispersion span 0.03 eV, or 14% of r²SCAN+rVV10's value.", "zero_point_term_to_add_eV": {"r²SCAN+rVV10": -0.04}}, {"quantity": "adsorption energy", "definition": "The energy of intermediate 2 less that of the reactants apart. It's negative where the gas binds. In that state O61–Si97 formed already, though none of the step's bonds has parted. Only places near the reacting sites were searched.", "eV": {"r²SCAN+rVV10": -0.85, "HSE06-D3(BJ)": -1.03, "rev-vdW-DF2": -0.72, "RPBE": 0.73, "ωB97M-V": -0.97}, "agreement": "The slab's 4 methods with dispersion agree on the sign, and span 0.31 eV, or 36% of r²SCAN+rVV10's value. RPBE, without dispersion, has the opposite sign to r²SCAN+rVV10.", "zero_point_term_to_add_eV": {"r²SCAN+rVV10": 0.05}}, {"quantity": "reaction energy", "definition": "The energy of the products apart less that of the reactants apart. It's negative where the step releases energy. The surface after was relaxed from this path's end, and may not be in its lowest form.", "eV": {"r²SCAN+rVV10": -0.87, "HSE06-D3(BJ)": -1.04, "rev-vdW-DF2": -0.79, "RPBE": 0.0, "ωB97M-V": -0.99}, "agreement": "The slab's 4 methods with dispersion agree on the sign, and span 0.25 eV, or 29% of r²SCAN+rVV10's value.", "zero_point_term_to_add_eV": {"r²SCAN+rVV10": -0.09}}, {"quantity": "reaction energy before anything leaves", "definition": "The energy of the path's end less that of the reactants apart.", "eV": {"r²SCAN+rVV10": -1.09, "HSE06-D3(BJ)": -1.27, "rev-vdW-DF2": -1.01, "RPBE": 0.05, "ωB97M-V": -1.18}, "agreement": "The slab's 4 methods with dispersion agree on the sign, and span 0.26 eV, or 24% of r²SCAN+rVV10's value. RPBE, without dispersion, has the opposite sign to r²SCAN+rVV10.", "zero_point_term_to_add_eV": {"r²SCAN+rVV10": -0.06}}, {"quantity": "desorption energy of what leaves", "definition": "The energy of the products apart less that of the path's end. It includes the surface's relaxation afterwards, and no barrier to it was searched for.", "eV": {"r²SCAN+rVV10": 0.22, "HSE06-D3(BJ)": 0.23, "rev-vdW-DF2": 0.21, "RPBE": -0.05, "ωB97M-V": 0.19}, "agreement": "The slab's 4 methods with dispersion agree on the sign, and span 0.04 eV, or 18% of r²SCAN+rVV10's value. RPBE, without dispersion, has the opposite sign to r²SCAN+rVV10.", "zero_point_term_to_add_eV": {"r²SCAN+rVV10": -0.04}}], "rate_constants": {"about": "log₁₀ of rates in s⁻¹ over one saddle at one site, by harmonic transition-state theory. Each takes its method's energies, and r²SCAN+rVV10's quantum vibrations of the atoms that the zero-point terms cover, with those under 50 cm⁻¹ raised to that. The spread is that of the methods with dispersion. It isn't the whole error, since tunnelling, other paths, anharmonic motion and the other atoms' entropy are left out. None is given where a barrier is too low for the theory, or from a molecule that the method binds by under 3kT. They haven't been checked against measurements, and aren't rates of growth or etching.", "tables": [{"of": "From the gas over saddle 1. It's for a free site and an ideal gas at 1 Torr, and holds while adsorbed molecules mostly desorb again. None is given where they would mostly fill the site.", "rates": [{"celsius": 100, "log10_per_second": {"r²SCAN+rVV10": 3.9, "HSE06-D3(BJ)": null, "rev-vdW-DF2": 3.0, "RPBE": -13.3, "ωB97M-V": null}}, {"celsius": 200, "log10_per_second": {"r²SCAN+rVV10": 2.8, "HSE06-D3(BJ)": 4.2, "rev-vdW-DF2": 2.1, "RPBE": -10.7, "ωB97M-V": 3.9}, "spread_in_decades": 2.1}, {"celsius": 300, "log10_per_second": {"r²SCAN+rVV10": 2.2, "HSE06-D3(BJ)": 3.3, "rev-vdW-DF2": 1.6, "RPBE": -9.0, "ωB97M-V": 3.0}, "spread_in_decades": 1.7}, {"celsius": 400, "log10_per_second": {"r²SCAN+rVV10": 1.7, "HSE06-D3(BJ)": 2.7, "rev-vdW-DF2": 1.2, "RPBE": -7.8, "ωB97M-V": 2.5}, "spread_in_decades": 1.5}]}, {"of": "From intermediate 2 over saddle 3. The molecule can desorb instead, so this doesn't rank gases by how readily they react. In RPBE another saddle or minimum gives a larger rise, so there the step is probably slower. Another stretch of the step rises by more than this barrier, so the whole step can be slower.", "rates": [{"celsius": 100, "log10_per_second": {"r²SCAN+rVV10": null, "HSE06-D3(BJ)": null, "rev-vdW-DF2": null, "RPBE": null, "ωB97M-V": 11.5}}, {"celsius": 200, "log10_per_second": {"r²SCAN+rVV10": null, "HSE06-D3(BJ)": null, "rev-vdW-DF2": null, "RPBE": null, "ωB97M-V": 11.8}}, {"celsius": 300, "log10_per_second": {"r²SCAN+rVV10": null, "HSE06-D3(BJ)": null, "rev-vdW-DF2": null, "RPBE": null, "ωB97M-V": 12.0}}, {"celsius": 400, "log10_per_second": {"r²SCAN+rVV10": null, "HSE06-D3(BJ)": null, "rev-vdW-DF2": null, "RPBE": null, "ωB97M-V": 12.2}}]}, {"of": "Backwards from the path's end over saddle 1. The molecule can desorb instead, so this doesn't rank gases by how readily they react.", "rates": [{"celsius": 100, "log10_per_second": {"r²SCAN+rVV10": 1.1, "HSE06-D3(BJ)": 0.4, "rev-vdW-DF2": 1.4, "RPBE": null, "ωB97M-V": 1.3}, "spread_in_decades": 1.0}, {"celsius": 200, "log10_per_second": {"r²SCAN+rVV10": 3.1, "HSE06-D3(BJ)": 2.6, "rev-vdW-DF2": 3.4, "RPBE": null, "ωB97M-V": 3.3}, "spread_in_decades": 0.8}, {"celsius": 300, "log10_per_second": {"r²SCAN+rVV10": 4.5, "HSE06-D3(BJ)": 4.0, "rev-vdW-DF2": 4.6, "RPBE": null, "ωB97M-V": 4.6}, "spread_in_decades": 0.6}, {"celsius": 400, "log10_per_second": {"r²SCAN+rVV10": 5.4, "HSE06-D3(BJ)": 5.0, "rev-vdW-DF2": 5.5, "RPBE": null, "ωB97M-V": null}}]}]}, "notes": ["Where two minima follow each other on the path, the saddle between them wasn't located. They can differ in conformation or in bonding.", "A separate search over sites and conformers found no product of this equation alone that lies more than 0.05 eV below this path's."], "states": {"about": "All of these are r²SCAN+rVV10's, unless a key names another method. An atom's number is its place in the cell, and a bonded neighbour is any atom within about 1.3 times the sum of the covalent radii, which at a saddle can be a mere contact. Energies count from the surface before the step, with any arriving gas far away. An imaginary wavenumber is from DFT's curvature along a direction that the optimiser's model gave, so its size is a lower limit. Stiff vibrations are the harmonic ones above 1300 cm⁻¹, of the atoms around the reacting bonds alone. Bader's charges are left out where their basins were doubtful, and on a slab with covalent bonds between like atoms, where their signs can mislead. Löwdin's are on another scale, and are too positive by the electrons that their orbitals miss, as their mean shows. A slab's gap and edges are those of the whole thin slab at its k-points, surface states and underside included, so they aren't the material's own. Those points omit Γ, so they can overstate even the slab's gap, and serve only to compare states. Where a molecule has no bound empty level, its LUMO is a state of its box. The dipole is the whole cell's, and is positive where its positive end is on top.", "in_order": [{"state": "the surface before the step", "is": "a minimum", "lengths_Å": {"O61–H62": 0.96}, "stiff_vibrations_per_cm": [3815], "bonded_neighbours_Å": {"O61": "H62 0.96, Ga49 1.81", "H62": "O61 0.96"}, "bader_charges_e": {"O61": -1.22, "H62": 0.57}, "loewdin_charges_e": {"O61": -0.76, "H62": 0.41, "mean of all atoms": 0.03}, "gap_eV": {"r²SCAN+rVV10": 2.64, "HSE06-D3(BJ)": 3.11}, "band_edges_from_the_vacuum_eV": {"r²SCAN+rVV10": {"highest_filled": -5.56, "lowest_empty": -2.92}, "HSE06-D3(BJ)": {"highest_filled": -5.82, "lowest_empty": -2.71}}, "dipole_e_Å": 0.0}, {"state": "the arriving gas", "is": "a molecule of Si₂Cl₆", "lengths_Å": {"Si97–Cl103": 2.03}, "bonded_neighbours_Å": {"Si97": "Cl104 2.03, Cl102 2.03, Cl103 2.03, Si99 2.33", "Cl103": "Si97 2.03"}, "bader_charges_e": {"Si97": 2.27, "Cl103": -0.76}, "loewdin_charges_e": {"Si97": 0.91, "Cl103": -0.2, "mean of all atoms": 0.08}, "homo_lumo_gap_eV": {"r²SCAN+rVV10": 6.07, "HSE06-D3(BJ)": 6.81}}, {"state": "the path's start", "is": "a minimum", "energy_eV": -0.54, "lengths_Å": {"H62–Cl103": 3.84, "Si97–O61": 3.26, "O61–H62": 0.97, "Si97–Cl103": 2.03}}, {"state": "saddle 1", "is": "a saddle", "energy_eV": -0.45, "lengths_Å": {"H62–Cl103": 3.18, "Si97–O61": 2.45, "O61–H62": 0.98, "Si97–Cl103": 2.05}, "angles_deg": {"O61–H62–Cl103": 65, "Si97–Cl103–H62": 65, "H62–O61–Si97": 112, "Cl103–Si97–O61": 80}, "imaginary_wavenumber_per_cm": 59, "stiff_vibrations_per_cm": [3465], "bonded_neighbours_Å": {"O61": "H62 0.98, Ga49 1.86", "H62": "O61 0.98", "Si97": "Cl103 2.05, Cl102 2.06, Cl104 2.08, Si99 2.35", "Cl103": "Si97 2.05"}, "bader_charges_e": {"O61": -1.26, "H62": 0.6, "Si97": 2.3, "Cl103": -0.76}, "loewdin_charges_e": {"O61": -0.72, "H62": 0.38, "Si97": 0.91, "Cl103": -0.2, "mean of all atoms": 0.03}, "gap_eV": {"r²SCAN+rVV10": 2.59, "HSE06-D3(BJ)": 3.06}, "dipole_e_Å": -0.28}, {"state": "intermediate 1", "is": "a minimum", "energy_eV": -0.58, "lengths_Å": {"H62–Cl103": 2.98, "Si97–O61": 1.88, "O61–H62": 1.0, "Si97–Cl103": 2.1}}, {"state": "intermediate 2", "is": "a minimum", "energy_eV": -0.85, "lengths_Å": {"H62–Cl103": 2.35, "Si97–O61": 1.73, "O61–H62": 0.97, "Si97–Cl103": 2.26}, "stiff_vibrations_per_cm": [3633], "bonded_neighbours_Å": {"O61": "H62 0.97, Si97 1.73, Ga49 2.00", "H62": "O61 0.97", "Si97": "O61 1.73, Cl104 2.07, Cl102 2.20, Cl103 2.26, Si99 2.36", "Cl103": "Si97 2.26"}, "bader_charges_e": {"O61": -1.42, "H62": 0.62, "Si97": 2.4, "Cl103": -0.76}, "loewdin_charges_e": {"O61": -0.65, "H62": 0.41, "Si97": 1.0, "Cl103": -0.39, "mean of all atoms": 0.03}, "gap_eV": {"r²SCAN+rVV10": 2.63, "HSE06-D3(BJ)": 3.11}, "dipole_e_Å": -0.45}, {"state": "saddle 2", "is": "a saddle", "energy_eV": -0.75, "lengths_Å": {"H62–Cl103": 2.01, "Si97–O61": 1.7, "O61–H62": 1.01, "Si97–Cl103": 2.85}, "angles_deg": {"O61–H62–Cl103": 136, "Si97–Cl103–H62": 49, "H62–O61–Si97": 103, "Cl103–Si97–O61": 72}, "imaginary_wavenumber_per_cm": 23, "stiff_vibrations_per_cm": [2992], "bonded_neighbours_Å": {"O61": "H62 1.01, Si97 1.70, Ga49 2.02", "H62": "O61 1.01", "Si97": "O61 1.70, Cl104 2.05, Cl102 2.07, Si99 2.36", "Cl103": "none"}, "bader_charges_e": {"O61": -1.46, "H62": 0.63, "Si97": 2.24, "Cl103": -0.72}, "loewdin_charges_e": {"O61": -0.66, "H62": 0.38, "Si97": 1.03, "Cl103": -0.53, "mean of all atoms": 0.03}, "gap_eV": {"r²SCAN+rVV10": 2.6, "HSE06-D3(BJ)": 3.07}, "dipole_e_Å": -0.42}, {"state": "intermediate 3", "is": "a minimum", "energy_eV": -0.75, "lengths_Å": {"H62–Cl103": 1.94, "Si97–O61": 1.69, "O61–H62": 1.02, "Si97–Cl103": 2.95}}, {"state": "intermediate 4", "is": "a minimum", "energy_eV": -0.74, "lengths_Å": {"H62–Cl103": 1.74, "Si97–O61": 1.68, "O61–H62": 1.09, "Si97–Cl103": 3.2}}, {"state": "saddle 3", "is": "a saddle", "energy_eV": -0.74, "lengths_Å": {"H62–Cl103": 1.6, "Si97–O61": 1.66, "O61–H62": 1.18, "Si97–Cl103": 3.25}, "angles_deg": {"O61–H62–Cl103": 161, "Si97–Cl103–H62": 39, "H62–O61–Si97": 103, "Cl103–Si97–O61": 57}, "imaginary_wavenumber_per_cm": 166, "stiff_vibrations_per_cm": [1378], "bonded_neighbours_Å": {"O61": "H62 1.18, Si97 1.66, Ga49 1.98", "H62": "O61 1.18, Cl103 1.60", "Si97": "O61 1.66, Cl102 2.04, Cl104 2.05, Si99 2.35", "Cl103": "H62 1.60"}, "bader_charges_e": {"O61": -1.47, "H62": 0.55, "Si97": 2.25, "Cl103": -0.66}, "loewdin_charges_e": {"O61": -0.7, "H62": 0.3, "Si97": 1.04, "Cl103": -0.46, "mean of all atoms": 0.03}, "gap_eV": {"r²SCAN+rVV10": 2.57, "HSE06-D3(BJ)": 3.04}, "dipole_e_Å": -0.35}, {"state": "the path's end", "is": "a minimum", "energy_eV": -1.09, "lengths_Å": {"H62–Cl103": 1.29, "Si97–O61": 1.58, "O61–H62": 4.29, "Si97–Cl103": 5.13}, "stiff_vibrations_per_cm": [2794], "bonded_neighbours_Å": {"O61": "Si97 1.58, Ga49 1.86", "H62": "Cl103 1.29", "Si97": "O61 1.58, Cl102 2.06, Cl104 2.09, Si99 2.34", "Cl103": "H62 1.29"}, "loewdin_charges_e": {"O61": -0.77, "H62": 0.26, "Si97": 1.09, "Cl103": -0.18, "mean of all atoms": 0.03}, "gap_eV": {"r²SCAN+rVV10": 2.64, "HSE06-D3(BJ)": 3.12}, "dipole_e_Å": -0.02}, {"state": "the surface after the step", "is": "a minimum", "lengths_Å": {"Si97–O61": 1.58}, "bonded_neighbours_Å": {"O61": "Si97 1.58, Ga49 1.85", "Si97": "O61 1.58, Cl104 2.05, Cl102 2.07, Si99 2.34"}, "loewdin_charges_e": {"O61": -0.78, "Si97": 1.1, "mean of all atoms": 0.03}, "gap_eV": {"r²SCAN+rVV10": 2.65, "HSE06-D3(BJ)": 3.13}, "band_edges_from_the_vacuum_eV": {"r²SCAN+rVV10": {"highest_filled": -5.7, "lowest_empty": -3.04}, "HSE06-D3(BJ)": {"highest_filled": -5.96, "lowest_empty": -2.83}}, "dipole_e_Å": -0.1}, {"state": "the leaving gas", "is": "a molecule of HCl", "lengths_Å": {"H62–Cl103": 1.28}, "stiff_vibrations_per_cm": [2975], "bonded_neighbours_Å": {"H62": "Cl103 1.28", "Cl103": "H62 1.28"}, "bader_charges_e": {"H62": 0.29, "Cl103": -0.29}, "loewdin_charges_e": {"H62": 0.28, "Cl103": -0.19, "mean of all atoms": 0.05}, "homo_lumo_gap_eV": {"r²SCAN+rVV10": 7.77, "HSE06-D3(BJ)": 8.29}}]}, "structures": {"about": "Positions in Å of the reacting groups and the atoms that hold them, with the vacuum along +z. The slab is periodic in its plane, so two bonded atoms may be printed a cell apart. The minima and saddles are r²SCAN+rVV10's.", "the path's start": "Ga49 4.04 11.29 16.10; O61 4.19 10.23 17.58; H62 5.11 9.92 17.61; Si97 2.88 10.29 20.56; Cl98 5.98 12.07 19.75; Si99 5.23 10.42 20.68; Cl100 5.76 10.54 22.65; Cl101 6.07 8.73 19.92; Cl102 2.06 11.86 19.55; Cl103 2.26 8.53 19.77; Cl104 2.16 10.39 22.47", "saddle 1": "Ga49 4.11 11.34 16.14; O61 4.57 10.40 17.68; H62 5.53 10.20 17.60; Si97 3.72 9.90 19.92; Cl98 6.35 12.52 19.51; Si99 5.74 10.90 20.60; Cl100 5.62 11.53 22.52; Cl101 7.19 9.45 20.49; Cl102 2.26 11.18 19.24; Cl103 3.82 8.00 19.14; Cl104 2.95 9.44 21.80", "saddle 2": "Ga49 4.04 11.36 15.92; O61 4.13 10.14 17.52; H62 4.02 9.14 17.47; Si97 4.21 10.43 19.19; Cl98 7.09 10.99 21.18; Si99 5.89 9.47 20.53; Cl100 4.95 8.67 22.15; Cl101 7.16 8.07 19.76; Cl102 4.56 12.46 19.17; Cl103 3.92 7.63 18.78; Cl104 2.33 10.31 20.02", "saddle 3": "Ga49 4.01 11.36 16.04; O61 3.97 10.43 17.78; H62 3.98 9.27 17.99; Si97 3.73 11.08 19.29; Cl98 5.52 11.82 22.20; Si99 5.09 10.21 21.01; Cl100 4.15 8.84 22.16; Cl101 6.83 9.51 20.24; Cl102 4.09 13.08 19.12; Cl103 3.92 7.87 18.75; Cl104 1.76 10.87 19.83", "the path's end": "Ga49 4.01 11.33 15.99; O61 4.04 10.25 17.50; H62 2.30 6.99 19.69; Si97 3.87 10.49 19.06; Cl98 7.18 11.32 20.22; Si99 5.68 9.93 20.41; Cl100 5.08 9.95 22.36; Cl101 6.42 8.08 19.97; Cl102 3.45 12.45 19.52; Cl103 2.16 5.71 19.79; Cl104 2.28 9.37 19.81"}, "notes_on_the_results": {"doubts": ["Off the path, the search met a minimum at -1.01 eV in r²SCAN+rVV10, in which bonds have already changed (H62–O65 formed, and O61–H62 parted). So there may be an easier way, and no value counts from it.", "Another proposed path, which might be lower, came to nothing in DFT. The path has a hump, at which no saddle was found."]}, "run_times": ["search for the step's paths with the learned potential PET-MAD and D3(BJ) (104 atoms): 2,844 s on 16 vCPUs (Intel Xeon).", "first guesses at the step's saddles with the learned potential PET-MAD and D3(BJ) (104 atoms): 231 s on 16 vCPUs (Intel Xeon).", "searches for saddles and their ends with a learned potential, and not DFT, 3 runs (104 atoms): 42 to 348 s each on one shared H100.", "turning groups about their bonds, with no energies: 3 s on 4 vCPUs (AMD EPYC).", "relaxations with a learned potential, and not DFT, 2 runs (102 to 104 atoms): 24 to 37 s each on one shared H100.", "checks of the proposed structures with the learned potential PET-MAD and D3(BJ), 2 runs (104 atoms): 30 to 194 s each on 8 vCPUs (AMD EPYC).", "r²SCAN+rVV10 relaxation in our DFT code, with the learned potential PET-MAD choosing the steps, 10 runs (96 to 104 atoms): 51 to 657 s each on 16 vCPUs (AMD EPYC, Intel Xeon).", "r²SCAN+rVV10 single point in our DFT code, with a search for lower electronic states, 19 runs (96 to 104 atoms): 150 to 664 s each on 16 vCPUs (AMD EPYC, AMD EPYC 9755, Intel Xeon).", "r²SCAN+rVV10 relaxation of a molecule in our DFT code, with the learned potential PET-MAD choosing the steps, 2 runs (2 to 8 atoms): 18 to 26 s each on 8 vCPUs (AMD EPYC, Intel Xeon).", "r²SCAN+rVV10 single point of a molecule in our DFT code, with a search for lower electronic states, 2 runs (2 to 8 atoms): 23 to 25 s each on 8 vCPUs (AMD EPYC).", "r²SCAN+rVV10 search for saddles and their ends in our DFT code, with the learned potential PET-MAD choosing the steps, 4 runs (104 atoms): 980 to 8,915 s each on 16 vCPUs (AMD EPYC, Intel Xeon).", "search for the lowest product with the learned potential PET-MAD and D3(BJ) (104 atoms): 477 s on 16 vCPUs (AMD EPYC).", "rev-vdW-DF2 single point of a molecule in our DFT code, with a search for lower electronic states, 2 runs (2 to 8 atoms): 8 to 36 s each on 8 vCPUs (AMD EPYC, Intel Xeon).", "RPBE single point of a molecule in our DFT code, with a search for lower electronic states, 2 runs (2 to 8 atoms): 12 to 17 s each on 8 vCPUs (Intel Xeon).", "HSE06-D3(BJ) single point of a molecule in our DFT code, with a search for lower electronic states (8 atoms): 10 s on one H200.", "ωB97M-V single point of a molecule in our DFT code, with a search for lower electronic states (8 atoms): 16 s on one H200.", "HSE06-D3(BJ) single point of a molecule in our DFT code, with a search for lower electronic states (2 atoms): 21 s on 8 vCPUs (Intel Xeon).", "ωB97M-V single point of a molecule in our DFT code, with a search for lower electronic states (2 atoms): 58 s on 8 vCPUs (Intel Xeon).", "rev-vdW-DF2 single point in our DFT code, with a search for lower electronic states, 2 runs (96 to 104 atoms): 81 to 237 s each on 16 vCPUs (AMD EPYC, Intel Xeon).", "RPBE single point in our DFT code, with a search for lower electronic states, 2 runs (96 to 104 atoms): 101 to 136 s each on 16 vCPUs (AMD EPYC, Intel Xeon).", "HSE06-D3(BJ) single point in our DFT code, with a search for lower electronic states (96 atoms): 31 s on one H200.", "ωB97M-V single point in our DFT code, with a search for lower electronic states (96 atoms): 87 s on one H200.", "rev-vdW-DF2 single points on 6 structures in our DFT code, with a search for lower electronic states (104 atoms): 1,562 s on 16 vCPUs (Intel Xeon).", "RPBE single points on 6 structures in our DFT code, with a search for lower electronic states (104 atoms): 2,098 s on 16 vCPUs (Intel Xeon).", "HSE06-D3(BJ) single points on 6 structures in our DFT code, with a search for lower electronic states (104 atoms): 176 s on one H100.", "ωB97M-V single points on 6 structures in our DFT code, with a search for lower electronic states (104 atoms): 554 s on one H100.", "r²SCAN+rVV10 force constants by finite differences in our DFT code, 8 runs (96 to 104 atoms): 323 to 3,220 s each on 16 vCPUs (AMD EPYC, Intel Xeon).", "r²SCAN+rVV10 force constants by finite differences in our DFT code, 2 runs (2 to 8 atoms): 52 to 246 s each on 8 vCPUs (Intel Xeon).", "HSE06-D3(BJ) single point in our DFT code, with a search for lower electronic states (104 atoms): 29 s on one H100.", "ωB97M-V single point in our DFT code, with a search for lower electronic states (104 atoms): 95 s on one H100."]}